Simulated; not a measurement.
{"material": "amorphous La₅₉Si₄₁ oxide", "family": "amorphous high-κ oxides", "design": {"base": "La", "second": "Si", "second_percent": 41, "third": null, "third_percent": 0, "fourth": null, "fourth_percent": 0, "nitrogen": 0}, "nominal_atomic_percent": {"La": 21.81, "O": 63.03, "Si": 15.16}, "method": "One cell of this glass, which learned potentials quenched from the melt and DFT then relaxed. One cell's values scatter about the glass's. Springs kept the hot anions from pairing. So fast a quench leaves more disorder than a real glass has, and the composition may really crystallise or unmix. VASP then calculated the cells in r²SCAN+rVV10 at one k-point, without spin. A cell counts as relaxed if no force is over 0.15 eV/Å. A learned potential proposes how the ions follow a strain or a field, and directions in which it slides are pinned. That can leave one cell's modulus a fifth too high. The moduli are Voigt's averages, an upper bound. Neighbours are counted within 1.32 times the cation's usual distance to its three nearest anions, and their means are over the cations. The mean bond length averages each kind of bond's median. The formation energy is from the elements' crystals and molecules, whose runs had their own cutoff and k-meshes, with no correction. The electrons' responses are plain r²SCAN's. The spectrum is of independent electrons on a finer mesh, with the empty bands raised by HSE06's shift. Tauc's line is fitted where α is 30,000 to 200,000 per cm, and no gap is given where it ends well below the cells' lowest transitions. The index is at 633 nm, from ε∞ in a finite field, with that spectrum's dispersion.", "check_against_measurements": {"summary": "Against measurements on dense films and bulk glasses of oxides and oxynitrides, this method's mean error, and its root-mean-square error in a change, were: density 1% low and 5% (45 cases); Young's modulus 18% low and 21% (29 cases); index 1% high and 3% (34 cases); dielectric constant κ 3% low and 37% (76 cases); Tauc gap 13% low and 23% (31 cases, and 1 with no value). Over amorphous materials of all sorts, they were 1% high and 2% for 50 bond lengths, and 1% high and 13% for 53 coordination numbers. No formation energy or thermal conductivity was compared.", "properties": {"density": {"bar": "met", "least_change_taken_as_resolved": "12%"}, "Young's modulus": {"bar": "missed, with an error in a change of 21% (23% among films), against a bar of 11% and 64% for predicting no change", "least_change_taken_as_resolved": "26%"}, "refractive index": {"bar": "missed, with an error in a change of 4.1% among films, against a bar of 3.5% and 19% for predicting no change", "least_change_taken_as_resolved": "7%"}, "dielectric constant κ": {"bar": "missed, with an error in a change of 37% (45% among films), against a bar of 15% and 90% for predicting no change", "least_change_taken_as_resolved": "57%"}, "Tauc gap": {"bar": "missed, with an error in a change of 23%, against a bar of 9% and 39% for predicting no change", "least_change_taken_as_resolved": "26%"}, "mean bond length": {"bar": "missed, with an error in a change of 2.7% among films, against a bar of 2% and 22% for predicting no change", "least_change_taken_as_resolved": "4%"}, "mean coordination number": {"bar": "missed, with an error in a change of 13% (15% among films), against a bar of 10% and 69% for predicting no change", "least_change_taken_as_resolved": "17%"}}}, "atoms_in_the_cell": {"La": 22, "O": 63, "Si": 15}, "density_g_per_cm3": 5.034, "youngs_modulus_gpa": 63.035, "mean_coordination": 5.865, "mean_bond_length_angstrom": 2.258, "formation_energy_ev_per_atom": -3.506, "static_dielectric_constant": 16.587, "refractive_index": 1.865, "tauc_gap_ev": 6.089, "bulk_modulus_gpa": 68.753, "shear_modulus_gpa": 23.395, "electronic_dielectric_constant": 3.402, "hse06_gap_between_levels_at_gamma_ev": 5.788, "failures": [], "structure_from_the_learned_potential": {"cubic_cell_side_angstrom": 11.461, "positions_angstrom": {"La": [[3.888, 11.453, 0.273], [8.744, 10.018, 5.704], [1.989, 2.169, 9.369], [5.703, 8.802, 3.933], [8.283, 6.091, 5.706], [4.106, 7.344, 0.426], [1.355, 7.667, 7.148], [2.73, 6.42, 3.693], [0.703, 9.985, 10.84], [0.603, 6.485, 11.366], [10.108, 4.257, 2.874], [3.333, 0.061, 6.596], [6.861, 2.309, 1.139], [7.248, 7.444, 9.408], [3.297, 3.681, 1.05], [11.202, 3.268, 6.191], [4.803, 3.672, 6.087], [5.709, 1.878, 9.031], [9.117, 8.232, 1.943], [9.33, 3.542, 9.992], [0.046, 11.308, 3.34], [8.854, 11.331, 9.692]], "O": [[9.505, 4.32, 5.123], [2.204, 3.214, 5.818], [10.842, 10.609, 8.694], [10.572, 9.154, 3.728], [6.034, 10.107, 5.954], [11.436, 5.554, 7.129], [6.815, 2.949, 7.083], [4.195, 2.168, 10.829], [3.579, 6.366, 7.92], [1.983, 10.324, 4.398], [9.65, 5.815, 0.84], [2.367, 5.922, 1.501], [4.614, 1.532, 4.911], [10.157, 7.935, 6.035], [7.595, 4.342, 11.419], [5.236, 9.329, 11.388], [1.011, 1.031, 7.44], [4.778, 4.137, 8.532], [3.75, 1.864, 7.716], [9.42, 2.681, 7.654], [5.511, 4.271, 1.806], [10.971, 1.681, 10.136], [2.396, 1.736, 3.533], [6.945, 9.413, 1.991], [3.497, 4.121, 3.746], [7.918, 9.558, 10.989], [1.369, 2.407, 0.382], [7.789, 1.832, 10.369], [5.171, 11.082, 8.271], [6.362, 0.08, 0.441], [3.405, 8.577, 2.781], [10.145, 6.637, 3.643], [7.485, 9.449, 8.086], [8.227, 2.472, 2.983], [10.545, 1.951, 4.071], [10.925, 8.436, 0.588], [5.188, 6.648, 2.804], [5.039, 8.564, 7.899], [6.189, 6.408, 7.07], [10.236, 2.92, 0.824], [4.066, 7.457, 5.634], [11.236, 4.881, 9.656], [10.826, 11.015, 6.029], [2.02, 10.585, 1.733], [4.148, 11.012, 3.23], [1.518, 9.954, 7.332], [4.568, 1.75, 2.075], [7.661, 5.547, 2.409], [9.004, 11.36, 3.587], [7.767, 8.138, 4.518], [11.1, 0.333, 0.93], [2.184, 8.178, 10.984], [9.085, 5.991, 8.49], [5.214, 6.402, 9.962], [2.988, 5.088, 10.333], [7.779, 0.629, 7.798], [7.395, 7.015, 0.257], [6.258, 4.879, 4.492], [0.961, 7.449, 4.827], [0.892, 4.058, 3.711], [2.318, 0.074, 10.121], [8.333, 1.457, 5.475], [11.413, 7.373, 9.027]], "Si": [[4.009, 1.205, 3.47], [5.996, 9.895, 7.564], [2.198, 3.265, 4.214], [6.649, 9.938, 0.485], [10.727, 5.967, 8.533], [4.779, 7.181, 7.057], [2.787, 10.037, 3.047], [4.14, 5.414, 9.238], [0.257, 11.034, 7.382], [8.973, 1.465, 3.986], [10.849, 7.777, 4.562], [11.295, 1.815, 0.285], [8.112, 1.991, 6.987], [6.076, 5.283, 2.94], [8.027, 5.642, 0.781]]}}, "structure_relaxed_by_dft": {"cubic_cell_side_angstrom": 11.394, "positions_angstrom": {"La": [[3.905, 11.345, 0.178], [8.712, 10.021, 5.777], [1.985, 2.226, 9.302], [5.667, 8.801, 3.952], [8.237, 6.067, 5.698], [4.168, 7.279, 0.465], [1.374, 7.652, 7.073], [2.74, 6.388, 3.678], [0.713, 9.896, 10.717], [0.659, 6.43, 11.294], [10.017, 4.234, 2.858], [3.377, 0.008, 6.56], [6.815, 2.336, 1.094], [7.201, 7.36, 9.357], [3.232, 3.62, 1.074], [11.122, 3.211, 6.139], [4.774, 3.658, 6.066], [5.685, 1.859, 8.991], [9.089, 8.243, 1.895], [9.287, 3.583, 9.932], [0.051, 11.241, 3.305], [8.824, 11.319, 9.702]], "O": [[9.413, 4.275, 5.096], [2.169, 3.216, 5.796], [10.711, 10.561, 8.563], [10.552, 9.098, 3.664], [5.75, 10.118, 6.016], [11.383, 5.517, 7.044], [6.783, 2.916, 7.055], [4.173, 2.16, 10.776], [3.515, 6.27, 7.871], [1.996, 10.271, 4.357], [9.591, 5.798, 0.788], [2.382, 5.872, 1.489], [4.621, 1.522, 4.881], [10.132, 7.95, 6.027], [7.508, 4.374, 11.289], [5.27, 9.257, 11.282], [0.974, 1.102, 7.403], [4.718, 4.065, 8.486], [3.745, 1.822, 7.647], [9.377, 2.65, 7.637], [5.44, 4.294, 1.775], [10.872, 1.677, 10.051], [2.41, 1.735, 3.493], [6.909, 9.382, 2.003], [3.515, 4.107, 3.758], [7.984, 9.485, 10.976], [1.318, 2.372, 0.403], [7.748, 1.882, 10.269], [5.145, 10.98, 8.446], [6.4, 0.091, 0.366], [3.404, 8.516, 2.735], [10.021, 6.605, 3.65], [7.402, 9.329, 8.013], [8.11, 2.447, 2.968], [10.47, 1.946, 3.984], [10.905, 8.374, 0.57], [5.189, 6.65, 2.822], [4.932, 8.482, 7.934], [6.139, 6.353, 7.058], [10.108, 2.876, 0.826], [4.003, 7.417, 5.627], [11.246, 4.829, 9.571], [10.811, 11.018, 5.914], [2.033, 10.548, 1.677], [4.165, 10.935, 3.191], [1.517, 9.941, 7.294], [4.583, 1.728, 2.036], [7.631, 5.474, 2.395], [8.928, 11.254, 3.564], [7.684, 8.165, 4.64], [10.958, 0.272, 0.876], [2.231, 8.132, 10.929], [9.061, 5.949, 8.467], [5.159, 6.312, 9.913], [2.901, 4.975, 10.263], [7.763, 0.556, 7.733], [7.282, 7.009, 0.294], [6.224, 4.86, 4.492], [0.957, 7.374, 4.781], [0.9, 4.043, 3.633], [2.288, 0.101, 10.032], [8.321, 1.427, 5.45], [0.005, 7.34, 8.963]], "Si": [[4.025, 1.191, 3.437], [5.89, 9.819, 7.613], [2.194, 3.258, 4.189], [6.667, 9.879, 0.477], [10.714, 5.932, 8.465], [4.721, 7.117, 7.047], [2.79, 9.982, 2.993], [4.07, 5.336, 9.196], [0.257, 11.026, 7.307], [8.898, 1.433, 3.934], [10.78, 7.739, 4.537], [11.182, 1.776, 0.276], [8.076, 1.953, 6.958], [6.041, 5.258, 2.939], [7.963, 5.638, 0.765]]}}, "run_times": ["melt and quench on the learned potential PET-MAD-S 1.6 (with VASP's single points, to correct its pressure), 6 runs (100 to 103 atoms): 7,327 to 8,605 s each on 4 vCPUs (AMD EPYC).", "r²SCAN+rVV10 relaxation in VASP, 6 runs (100 to 103 atoms): 438 to 1,189 s each on 16 vCPUs (AMD EPYC, Intel Xeon).", "r²SCAN response to a field in VASP, 4 runs (100 to 103 atoms): 1,656 to 3,093 s each on 16 vCPUs (AMD EPYC, Intel Xeon).", "r²SCAN+rVV10 force constants in VASP, 4 runs (100 to 103 atoms): 832 to 1,421 s each on 16 vCPUs (AMD EPYC, Intel Xeon).", "r²SCAN+rVV10 elastic constants in VASP, 6 runs (100 to 103 atoms): 1,358 to 1,958 s each on 16 vCPUs (AMD EPYC, Intel Xeon).", "HSE06 levels in VASP, 4 runs (100 to 103 atoms): 349 to 474 s each on 16 vCPUs (AMD EPYC).", "r²SCAN optical spectrum in VASP, 4 runs (100 to 103 atoms): 1,130 to 1,817 s each on 16 vCPUs (AMD EPYC)."]}